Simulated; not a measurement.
{"formula": "SrPdCu2", "space_group": "Pmmn", "property": "orbital make-up of the electronic states", "method": {"name": "r²SCAN, with Löwdin's projections of the states", "program": "our DFT code", "known_error": "In our tests on 61 crystals, our DFT code and VASP agreed within 0.05 eV on a centre and 1 point on a share nine times in ten, but another choice of orbitals often changes a share by 10 to 60% of itself, and typically moves a centre by 0.1 eV, or by 0.3 for an early metal's d and 0.7 for a metal's p."}, "notes": ["Our DFT code projects the states on free atoms' orbitals, made orthogonal by Löwdin's method, and our own script averages over energy, so counts and shares are approximate.", "A shell's centre is the mean energy of the middle 80% of its filled states, over all its element's atoms, and its marks are the means around their 10% and 90% points. Its count includes its share of the bonds, so a formally empty shell has one too.", "Energies are from the Fermi level, and states are counted down to −12 eV. A shell may have gaps between its marks, so its centre is a mean and needn't be a level. Weight in a distant band can pull a mark far out, and the centre too.", "Densities of states are of both spins, and are converged to about 5%, except beside narrow peaks and in dips. Those at the Fermi level are averaged over about 0.1 eV, so beside a steep edge they take in its tail.", "The empty d shell of Sr is projected on for the shares, and not for the counts.", "The d shell of Sr is wide enough to take in part of the neighbours' states, so its weight at the Fermi level can be too high."], "caution": "Some of these results are doubtful; see the notes after them.", "values": {"filled_shells": {"Pd 4d": {"electrons_per_atom": 9.6, "centre_eV": -3.0, "lower_mark_eV": -4.5, "upper_mark_eV": -1.5}, "Cu 3d": {"electrons_per_atom": 9.8, "centre_eV": -2.82, "lower_mark_eV": -4.1, "upper_mark_eV": -1.7}}, "states_at_the_fermi_level_per_eV_per_atom": 0.33, "mean_states_per_eV_per_atom_in_ranges_from_the_fermi_level": {"−1.5 to 0 eV": 0.53, "−0.3 to 0 eV": 0.27, "0 to 0.3 eV": 0.4, "0 to 1.5 eV": 0.48}, "shares_at_the_fermi_level_percent": {"Sr 4d": 25, "Pd 4d": 12, "Cu 3d": 12, "the rest": 51}, "states_at_the_fermi_level_per_eV_per_atom_of_its_element": {"Sr 4d": 0.33, "Pd 4d": 0.16, "Cu 3d": 0.078}}, "structure": {"origin_choice": 2, "cell": {"a": 4.258, "b": 6.619, "c": 5.713}, "sites": [["Sr", "2a", 0.25, 0.25, 0.1162], ["Pd", "2b", 0.25, 0.75, 0.3229], ["Cu", "4e", 0.25, 0.0569, 0.5966]], "relaxed_in": "r²SCAN", "starting_structure": "a calculated one from the Alexandria database"}, "ground_state": {"method": "r²SCAN", "program": "our DFT code", "energy_above_hull_meV_per_atom": 52, "magnetic_order": "none"}, "notes_on_the_results": {"notes": ["Within 1.5 eV of the Fermi level the density of states, per eV and atom and averaged over about 0.1 eV, is highest (1.58) at −1.45 eV. Within 1.5 eV of the Fermi level it is lowest (0.27) at −0.10 eV.", "The rest of the states lies in shells that aren't named, such as most elements' outer s, or in no orbital, as between the atoms. At the Fermi level it is so large that the named shells are a poor description. Most metals' empty p shells aren't projected on, so their neighbours' counts and shares take in part of that weight."]}, "run_times": {"this_property": ["Our DFT code, r²SCAN single point with density of states, 2 runs (8 atoms, 288 k-points, 1,920-point k-mesh for the density of states): 47 to 63 s each on 16 vCPUs (Intel Xeon).", "Of these, the runs added for the analysis of the shells (methods run: r²SCAN) used 17 vCPU-minutes.", "Of these, the runs added for the analysis of the Fermi level (methods run: r²SCAN) used 13 vCPU-minutes.", "A calculation may also rest on runs that weren't added for it."]}}